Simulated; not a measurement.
{"formula": "TiOF2", "space_group": "P4/mmm", "property": "orbital make-up of the electronic states", "method": {"name": "r²SCAN, with Löwdin's projections of the states", "program": "our DFT code", "known_error": "In our tests on 61 crystals, our DFT code and VASP agreed within 0.05 eV on a centre and 1 point on a share nine times in ten, but another choice of orbitals often changes a share by 10 to 60% of itself, and typically moves a centre by 0.1 eV, or by 0.3 for an early metal's d and 0.7 for a metal's p."}, "notes": ["Our DFT code projects the states on free atoms' orbitals, made orthogonal by Löwdin's method, and our own script averages over energy, so counts and shares are approximate.", "A shell's centre is the mean energy of the middle 80% of its filled states, over all its element's atoms, and its marks are the means around their 10% and 90% points. Its count includes its share of the bonds, so a formally empty shell has one too.", "What a shell has below the lowest energy that is counted, as in the 2s bands of N, O and F, is left out, so its count can be short.", "Energies are from the valence-band top, and states are counted down to −12 eV. A shell may have gaps between its marks, so its centre is a mean and needn't be a level. Weight in a distant band can pull a mark far out, and the centre too.", "The shares of the highest filled and the lowest empty state are means over any states that are degenerate with them. Those within 0.3 eV can differ, since a flatter band nearby can outweigh that state.", "The rest of the states lies in shells that aren't named, such as most elements' outer s, or in no orbital, as between the atoms. Most metals' empty p shells aren't projected on, so their neighbours' counts and shares take in part of that weight.", "The remaining notes are on the crystal's structure and ground state.", "The gap of a halide in r²SCAN is typically 25 to 35% too narrow, by our tests."], "values": {"filled_shells": {"Ti 3d": {"electrons_per_atom": 1.8, "centre_eV": -3.37, "lower_mark_eV": -5.7, "upper_mark_eV": -0.6}, "O 2p": {"electrons_per_atom": 4.8, "centre_eV": -1.14, "lower_mark_eV": -3.9, "upper_mark_eV": -0.3}, "F 2p": {"electrons_per_atom": 5.5, "centre_eV": -3.97, "lower_mark_eV": -5.6, "upper_mark_eV": -2.5}}, "shares_within_0.3_eV_of_the_valence_band_top_percent": {"O 2p": 91, "F 2p": 4, "Ti 3d": 3, "the rest": 2}, "shares_within_0.3_eV_of_the_conduction_band_bottom_percent": {"Ti 3d": 97, "F 2p": 2}, "shares_of_the_highest_filled_state_percent": {"O 2p": 95, "F 2p": 4, "the rest": 1}, "shares_of_the_lowest_empty_state_percent": {"Ti 3d": 100}}, "structure": {"cell": {"a": 3.904, "c": 3.664}, "sites": [["Ti", "1a", 0, 0, 0], ["O", "1b", 0, 0, 0.5], ["F", "2f", 0, 0.5, 0]], "relaxed_in": "r²SCAN", "starting_structure": "a calculated one from the Materials Project"}, "ground_state": {"method": "r²SCAN", "program": "our DFT code", "energy_above_hull_meV_per_atom": 109, "magnetic_order": "none"}, "notes_on_the_results": {"notes": ["The remaining notes are on the crystal's structure and ground state.", "The crystal lies 109 meV per atom above another structure of this formula, one from our own calculations in space group P3_121."]}, "run_times": {"this_property": ["Our DFT code, r²SCAN single point with density of states (4 atoms, 7×7×7 k-mesh, 2,940-point k-mesh for the density of states): 10 s on 4 vCPUs (Intel Xeon)."]}}